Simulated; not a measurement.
{"formula": "Sr2SnGe2", "space_group": "P4/mbm", "property": "electric field gradients and quadrupole couplings", "method": {"name": "r²SCAN", "program": "dft", "known_error": "In our tests on 74 crystals, 83 quadrupole couplings of various elements lay typically 10% from the measured ones, and within 25% four times in five, though small ones can be far off."}, "notes": ["The gradients are for atoms at rest. Vzz is the tensor's principal value of largest size. A coupling is the size of eQVzz/h, for the isotope's tabulated quadrupole moment Q (Stone, IAEA, INDC(NDS)-0833, 2021).", "Spin–orbit coupling is left out, which can move the gradients at and beside Sn. In our tests it moved some heavy elements' by next to nothing, and Bi's in Bi₂Se₃ by over half."], "caution": "Some of these results are doubtful; see the notes after them.", "values": {"sites": {"Sr": {"Vzz_1e21_V_per_m2": 3.92, "asymmetry": 0.11, "isotope": "87Sr", "quadrupole_coupling_size_MHz": 28.9, "highest_NQR_line_MHz": 4.81}, "Sn": {"Vzz_1e21_V_per_m2": -21.6, "asymmetry": 0.0}, "Ge": {"Vzz_1e21_V_per_m2": -11.2, "asymmetry": 0.55, "Vzz_axis": "along c", "isotope": "73Ge", "quadrupole_coupling_size_MHz": 53.3, "highest_NQR_line_MHz": 8.66}}}, "structure": {"cell": {"a": 7.664, "c": 4.727}, "sites": [["Sr", "4g", 0.1797, 0.6797, 0], ["Sn", "2b", 0, 0, 0.5], ["Ge", "4h", 0.3845, 0.8845, 0.5]], "relaxed_in": "r²SCAN", "starting_structure": "a calculated one from the Alexandria database"}, "ground_state": {"method": "r²SCAN", "program": "dft", "energy_above_hull_meV_per_atom": 50, "magnetic_order": "none"}, "notes_on_the_results": {"notes": ["By Löwdin's projections, Ge's p orbital along the axis of Vzz holds 1.15 electrons, and the two across it 0.88 each on average. These counts move charge from anions to cations, so they compare only between sites with like neighbours, and to about 0.03 electron. In our tests such counts followed large changes of a gradient, but not always those of about 10%.", "At Sr and Sn, a coarser mesh of k-points may change the gradient by up to a quarter, or by 0.04 × 10²¹ V/m² where it is small.", "The remaining notes are on the crystal's structure and ground state.", "Another structure of this formula, one built by analogy with a form of Sr₂PbGe₂, in space group Cmmm, lies 14 meV per atom below the crystal."]}, "run_times": {"this_property": ["r²SCAN single point with electric field gradients (10 atoms, 1,408 k-points): 20 s on 16 vCPUs (AMD EPYC).", "r²SCAN single point with electric field gradients (10 atoms, 648 k-points): 29 s on 4 vCPUs (AMD EPYC).", "r²SCAN single point (10 atoms, 350 k-points): 30 s on 4 vCPUs (AMD EPYC).", "Together these used 9.3 vCPU-minutes."]}}